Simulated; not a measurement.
{"formula": "NaRhSe2", "space_group": "P-3m1", "property": "band gap under pressure", "method": {"name": "r²SCAN, from cells of slightly less and more volume with the shape and atoms relaxed, at 0 K", "program": "dft", "known_error": "In our tests of r²SCAN on nine mostly stiff crystals without moments, the gap's dE/d ln V was on average 1.0 eV from the measured one and its dE/dP 7 meV per GPa, though a soft crystal's error per GPa can be many times that."}, "caution": "Some of these results are doubtful; see the notes after them.", "structure": {"cell": {"a": 3.781, "c": 6.592}, "sites": [["Na", "1a", 0, 0, 0], ["Rh", "1b", 0, 0, 0.5], ["Se", "2d", "1/3", "2/3", 0.3091]], "relaxed_in": "r²SCAN", "starting_structure": "a calculated one, made by putting other elements into a structure from the Materials Project or the Crystallography Open Database and relaxing it with the learned potential PET-OMat"}, "values": {"gap_slope_with_pressure_meV_per_GPa": 10.1, "gap_slope_with_log_volume_eV": -0.6, "least_direct_gap_slope_with_log_volume_eV": -0.38, "hydrostatic_bulk_modulus_GPa": 59.5}, "ground_state": {"method": "r²SCAN", "program": "dft", "energy_above_hull_meV_per_atom": 0, "band_gap_eV": 0.9, "magnetic_order": "none"}, "notes_on_the_results": {"notes": ["With 2% less and more volume (steps of 0.02 in ln V), and the shape and atoms relaxed, the pressure changes by +1.25 and −1.13 GPa, which is a bulk modulus of 59.5 GPa. Each 1% of volume changes a by 0.22% and c by 0.56%.", "The r²SCAN gap changes by +12 meV when squeezed and by −12 meV when stretched, so dE/d ln V is −0.60 eV and dE/dP is 10.1 meV per GPa.", "The least direct gap changes by +7 meV when squeezed and by −8 meV when stretched, so its dE/d ln V is −0.38 eV and its dE/dP is 6.4 meV per GPa.", "A slope of under 1 eV in the volume is within the method's error, so even its sign is unsure.", "The remaining notes are on the crystal's structure and ground state.", "At its size, the gap in r²SCAN is typically 20 to 40% too narrow, by our tests, and can be under half the real one."]}, "run_times": {"this_property": ["r²SCAN relaxation in a fixed cell, 5 runs (4 atoms, 576 k-points): from 8 s (1 step) to 18 s (3 steps) on 4 vCPUs (Intel Xeon), summing to 71 s.", "r²SCAN single point with band energies, 3 runs (4 atoms, 320 k-points): from 6 s to 10 s (both of those: bands at 42 k-points) on 4 vCPUs (Intel Xeon), summing to 22 s.", "Together these used 6.2 vCPU-minutes."]}}